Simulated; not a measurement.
{"formula": "Sr3Mg2Au3In", "space_group": "Amm2", "property": "plasma frequency and Fermi velocity", "method": {"name": "r²SCAN", "program": "The DFT code and BoltzTraP2 26.3.1", "known_error": "In our tests on 28 metals, its plasma frequencies missed the measured ones by 13% in the median and were mostly too high, most of all in the magnets Fe and FeSn, at 1.7 and 2.6 times the measured."}, "notes": ["BoltzTraP2 interpolated the bands from 2608 irreducible k-points. The sums over the Fermi surface are at 300 K, without spin–orbit coupling. The plasma frequency is Drude's, unscreened. All electrons are taken to have one mean free path λ, which isn't calculated. Correlations that make electrons heavier are left out."], "structure": {"cell": {"a": 4.349, "b": 13.709, "c": 7.975}, "sites": [["Sr", "2a", 0, 0, 0], ["Sr", "4d", 0, 0.2019, 0.3654], ["Mg", "4e", 0.5, 0.1179, 0.6935], ["Au", "2a", 0, 0, 0.5923], ["Au", "4e", 0.5, 0.1726, 0.0681], ["In", "2b", 0.5, 0, 0.3426]], "relaxed_in": "r²SCAN", "starting_structure": "a calculated one, made by putting other elements into a structure from the Materials Project or the Crystallography Open Database and relaxing it with the learned potential PET-OMat"}, "values": {"plasma_frequency_eV": 3.77, "rms_fermi_velocity_1e5_m_per_s": 5.07, "resistivity_times_mean_free_path_1e-16_ohm_m2": 19.8, "lowest_plasma_frequency_eV": 3.03, "highest_plasma_frequency_eV": 4.31, "resistivity_times_mean_free_path_along_best_axis_1e-16_ohm_m2": 15.3, "resistivity_times_mean_free_path_along_worst_axis_1e-16_ohm_m2": 30.3}, "ground_state": {"method": "r²SCAN", "program": "dft", "energy_above_hull_meV_per_atom": 21, "magnetic_order": "none"}, "notes_on_the_results": {"notes": ["The plasma frequency is 4.31 eV along a, 3.86 along c and 3.03 along b, with a root mean square of 3.77. On their own k-mesh, these sums have 0.56 states per eV and atom at the Fermi level.", "The resistivity times λ is 15.3 × 10⁻¹⁶ Ω m² along a, 18.8 along c and 30.3 along b, with a harmonic mean of 19.8."]}, "run_times": {"this_property": ["r²SCAN single point with band energies (9 atoms, 180 k-points, bands at 65 k-points): 40 s on 4 vCPUs (AMD EPYC).", "r²SCAN single point with band energies, 9 runs (9 atoms, 180 k-points): from 20 s (bands at 168 k-points) to 68 s (bands at 1,304 k-points) on 16 vCPUs (AMD EPYC), summing to 6.4 min.", "BoltzTraP2, band interpolation and Boltzmann transport, 5 runs (9 atoms, 6 bands): from 4 s (65 irreducible k-points) to 53 s (2,608 irreducible k-points) on 4 vCPUs (AMD EPYC), summing to 91 s.", "Together these used 1.9 vCPU-hours."]}}